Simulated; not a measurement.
{"formula": "BaFe4O7", "space_group": "P6_3/m", "property": "electric field gradients and quadrupole couplings", "method": {"name": "r²SCAN+U (U = 2.5 eV on Fe)", "program": "dft", "known_error": "In our tests on 74 crystals, none a known magnet or with a U, 83 quadrupole couplings lay typically 10% from the measured ones, but small ones can be far off, and in four salts with nearly degenerate d orbitals Fe's Mössbauer splittings were mostly 1.6 to 3 times too large."}, "notes": ["The gradients are for atoms at rest. Vzz is the tensor's principal value of largest size. A coupling is the size of eQVzz/h, for the isotope's tabulated quadrupole moment Q (Stone, IAEA, INDC(NDS)-0833, 2021). A site's number counts its element's sites in the structure's order.", "The gradients are those of the magnetic state, whose order, uneven filling of the orbitals or slight distortion can give a site a gradient or an asymmetry that the structure's symmetry forbids. Where it makes a site's atoms differ, the largest is given. An NQR line leaves out the hyperfine field of that order, which would split it.", "The remaining notes are on the crystal's structure and ground state.", "In our tests on oxides, the gap in r²SCAN with a U missed measured ones by 0.5 eV on average, and was about as often too wide as too narrow.", "r²SCAN+U can choose the wrong magnetic order, or give one to a crystal that really has none."], "caution": "Some of these results are doubtful; see the notes after them.", "structure": {"cell": {"a": 5.163, "c": 13.837}, "sites": [["Ba", "2c", "1/3", "2/3", 0.25], ["Fe", "4e", 0, 0, 0.1157], ["Fe", "4f", "1/3", "2/3", 0.5084], ["O", "2a", 0, 0, 0.25], ["O", "12i", 0.0093, 0.3556, 0.0818]], "relaxed_in": "r²SCAN+U (U = 2.5 eV on Fe)", "starting_structure": "a measured one from the Crystallography Open Database"}, "values": {"sites": {"Ba": {"Vzz_1e21_V_per_m2": -15.7, "asymmetry": 0.0, "isotope": "137Ba", "quadrupole_coupling_size_MHz": 89.5, "highest_NQR_line_MHz": 44.8}, "Fe1": {"Vzz_1e21_V_per_m2": 2.7, "asymmetry": 0.0}, "Fe2": {"Vzz_1e21_V_per_m2": 0.81, "asymmetry": 0.0}, "O1": {"Vzz_1e21_V_per_m2": 4.81, "asymmetry": 0.0, "Vzz_axis": "along c (towards a neighbouring Fe)", "isotope": "17O", "quadrupole_coupling_size_MHz": 2.98, "highest_NQR_line_MHz": 0.894}, "O2": {"Vzz_1e21_V_per_m2": -3.22, "asymmetry": 0.9, "Vzz_axis": "at 72° to its shortest bond (to Fe)", "isotope": "17O", "quadrupole_coupling_size_MHz": 1.99, "highest_NQR_line_MHz": 0.535}}}, "ground_state": {"method": "r²SCAN+U", "program": "dft", "energy_above_hull_meV_per_atom": 0, "magnetic_order": "antiferromagnetic"}, "notes_on_the_results": {"notes": ["By Löwdin's projections, O1's p orbital along the axis of Vzz holds 1.64 electrons, and the two across it 1.75 each on average; O2's p orbital along the axis of Vzz holds 1.77 electrons, and the two across it 1.70 each on average. These counts move charge from anions to cations, so they compare only between sites with like neighbours, and to about 0.03 electron. In our tests an imbalance of under 0.2 electron followed the gradient poorly.", "Where the asymmetry is near 1, Vzz's sign and axis say little."]}, "run_times": {"this_property": ["r²SCAN+U single point with electric field gradients (24 atoms, 147 k-points, spin-polarised): 34 s on 16 vCPUs (AMD EPYC).", "r²SCAN+U single point (24 atoms, 147 k-points, spin-polarised): 33 s on 16 vCPUs (AMD EPYC).", "Together these used 18 vCPU-minutes."]}}